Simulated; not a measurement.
{"formula": "KCeSiS4", "space_group": "P2_1/m", "property": "relaxed structure and formation energy", "method": {"name": "r²SCAN+rVV10", "program": "dft", "known_error": "On compounds with a large volume per atom in our tests, it missed measured formation enthalpies by 0.06 eV per atom and volumes by 1.7% on average."}, "notes": ["A learned potential took the relaxation's first steps, and DFT finished it. No distortion of lower symmetry was looked for, except any that an order of spins or orbitals brings, so the crystal may be unstable against one.", "The hull is built from a list of measured and predicted phases of these elements, in the same method. Most of those were relaxed by a learned potential and then loosely by DFT, which in a few left the potential's cell as it was.", "A label such as S1 counts that element's sites, in the structure's order.", "The formation energy is relative to bcc K, fcc Ce, diamond Si and orthorhombic S₈.", "r²SCAN leaves the 4f electron of trivalent Ce at the Fermi level, which can make an insulator a metal. A partly filled 4f shell has several states in r²SCAN, and a calculation can end in one that is up to 0.1 eV per atom above the lowest.", "r²SCAN+rVV10 can choose the wrong magnetic order, or give one to a crystal that really has none.", "The moment on Ce is the spin alone, without the orbital moment, which opposes the spin and is usually larger."], "caution": "Some of these results are doubtful; see the notes after them.", "values": {"formation_energy_eV_per_atom": -1.655, "energy_above_hull_meV_per_atom": 0, "cohesive_energy_eV_per_atom": 4.85, "band_gap_eV": 0.84, "gap_is_direct": true, "least_direct_gap_eV": 0.84, "density_g_per_cm3": 3.19, "volume_Å3_per_atom": 24.95, "magnetic_order": "ferromagnetic", "kind_of_order_is_decided_in_this_method": false, "net_moment_μB_per_formula_unit": 1.0, "dimensions_of_bonding": 3, "is_polar": false, "nearest_neighbours_Å": {"Si–S": 2.1, "Ce–S": 2.85, "K–S": 3.23}, "neighbours": {"K": "8 S at 3.23 to 3.41 Å", "Ce": "8 S (6 at 2.85 to 2.95 and 2 at 3.43 Å) [1 more S at 3.93 Å]", "Si": "4 S (1 at 2.10, 2 at 2.12 and 1 at 2.14 Å) [SiS₄ tetrahedron, angles 103 to 113°]", "S1": "1 Si at 2.14 Å, 3 Ce (1 at 2.88 and 2 at 3.43 Å) and 1 K at 3.25 Å", "S2": "1 Si at 2.10 Å, 1 Ce at 2.85 Å and 3 K (1 at 3.23 and 2 at 3.41 Å)", "S3": "1 Si at 2.12 Å, 2 Ce at 2.93 and 2.95 Å and 2 K at 3.29 and 3.35 Å"}, "shortest_distances_of_other_pairs_Å": {"Ce–Si": 3.45, "K–Si": 3.79}, "lowest_mixture_of_other_formulas": [{"formula": "K2Si2S5", "space_group": "C2/c", "share_of_atoms": 0.643, "formation_energy_eV_per_atom": -1.167, "structure_is_from": "OQMD"}, {"formula": "Ce2S3", "space_group": "Pnma", "share_of_atoms": 0.357, "formation_energy_eV_per_atom": -2.417, "structure_is_from": "the Materials Project"}], "energy_above_that_mixture_meV_per_atom": -42}, "measured": ["Measured at an unlisted temperature: a = 6.491 Å, b = 6.562 Å, c = 8.640 Å and β = 107.53° (Hartenbach and Schleid, Zeitschrift für anorganische und allgemeine Chemie 628, 1327, 2002; COD 1531333). The relaxed volume is 0.5% smaller. In the measured cell, the relaxed fractional coordinates put every atom within 0.05 Å of its measured place.", "Measured on KCeSiS4 (monoclinic, P21): density 3.176 g/cm³ (single crystal, from X-ray cell).", "Measured: optical gap 2.68 eV (powder, diffuse reflectance).", "Measured: volume 25.07 Å³/atom (diffraction)."], "structure": {"cell": {"a": 6.53, "b": 6.539, "c": 8.581, "beta": 107.59}, "sites": [["K", "2e", 0.2251, 0.25, 0.4336], ["Ce", "2e", 0.2651, 0.25, 0.9468], ["Si", "2e", 0.7112, 0.25, 0.8116], ["S", "2e", 0.8952, 0.25, 0.064], ["S", "2e", 0.9071, 0.25, 0.6575], ["S", "4f", 0.501, 0.0029, 0.2288]], "relaxed_in": "r²SCAN+rVV10", "before_relaxation": {"source": "a measured one from the Crystallography Open Database", "space_group": "P2_1/m", "cell": {"a": 6.491, "b": 6.562, "c": 8.64, "beta": 107.53}, "sites": [["K", "2e", 0.2217, 0.25, 0.4329], ["Ce", "2e", 0.2694, 0.25, 0.9497], ["Si", "2e", 0.712, 0.25, 0.8124], ["S", "2e", 0.8908, 0.25, 0.0621], ["S", "2e", 0.9082, 0.25, 0.6634], ["S", "4f", 0.4995, 0.0018, 0.2268]]}}, "notes_on_the_results": {"notes": ["The lowest orders that were compared lie within 1 meV per magnetic atom of each other, so in this method the crystal would order only below about 10 K, if at all, unless other pairs of spins couple more strongly.", "Through its 8 S, Ce shares edges with 4 Ce and 4 Si, and corners with 2 Ce. Through its 4 S, Si shares edges with 4 Ce. That count leaves out K.", "Another structure of this formula, one from the Materials Project in space group P2_1, lies 2 meV per atom below the crystal, which counts as a tie, and has nearly the same volume.", "The relaxed crystal is itself among the listed phases, one from the Materials Project, and the Materials Project or the COD lists a sample in its space group.", "The magnetic order is undecided, since the lowest states are too close to rank with confidence.", "The band gap is direct, at Γ. Both edges of the gap belong to the majority spin. The valence bands are as high at the zone-boundary point k = (0.5, 0, 0), to within 0.01 eV. Here k is in the reciprocal axes of the conventional cell.", "Beside the open 4f shell of trivalent Ce, the gap in r²SCAN+rVV10 usually opens at the 4f levels, and one of this size was typically a third of HSE06's in our tests."]}, "run_times": {"relaxation_and_ground_state": ["r²SCAN+rVV10 single point, 2 runs (14 atoms): 40 s (60 k-points, light settings) and 86 s (24 k-points, spin-polarised) on 4 vCPUs (AMD EPYC).", "r²SCAN+rVV10 single point, 18 runs (spin-polarised): from 21 s (14 atoms, 60 k-points, light settings) to 70 s (14 atoms, 120 k-points) on 16 vCPUs (AMD EPYC), summing to 13 min.", "r²SCAN+rVV10 relaxation (14 atoms, 60 k-points, spin-polarised, 7 steps): 98 s on 16 vCPUs (AMD EPYC).", "r²SCAN+rVV10 single point with band energies, 2 runs (14 atoms, 120 k-points, spin-polarised): 68 s (bands at 39 k-points) and 74 s (bands at 128 k-points) on 16 vCPUs (AMD EPYC).", "Together these used 4.6 vCPU-hours."]}}